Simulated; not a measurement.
{"formula": "Ga3AlAs4", "space_group": "P-43m", "property": "a dopant's or impurity's charge states, levels and formation energy", "of": {"defect": "Be on Ga's site"}, "series": ["Guests on Ga's site in Ga3AlAs4 (P-43m)", "Be on Ga's site in different crystals"], "results": {"r²SCAN": {"method": {"name": "r²SCAN supercell at one k-point, searched from several starting structures in PBEsol, corrected for its size, and set against HSE06's band edges, with the energies of the states that are stable or nearly so from a larger supercell of 96 atoms at four k-points", "program": "VASP 6.6.1 for the supercells and the alignment of the band edges, and our DFT code for the host's permittivities, gap in HSE06 and competing phases, with our own scripts for the search, the relaxations and the size correction", "known_error": "As it's run here, 23 levels of single acceptors were 0.20 eV from measured ones on average, or 48% of their mean depth, and mostly too deep. It gave no value for 1 more, which may be the harder ones. The tests of the method as it's run here weren't blind: the calculation, and our rules for which values count, were refined after results on those cases had been seen, though nothing was fitted to them. With earlier builds and no larger supercell, a blind test missed our pass mark on 15 acceptors, whose depths were 0.20 eV from measured ones on average (75% of the mean depth), and mostly too large. Formation energies were checked only for 8 interstitial 3d metals in Si, and were 0.43 eV (16%) from measured ones on average, and mostly too low.", "formation_energies": "They are VASP's, all shifted by under 0.01 eV, which is our DFT code's difference from it on single points at a charge of −1, each with its own elements. That is because VASP's PAW files here are lighter."}, "values": {"host_band_gap_in_HSE06_eV": 1.67, "stable_charges": [0, -1], "transition_levels": [{"charges": "0/-1", "rests_on": "a hydrogen-like model with r²SCAN's band mass", "above_valence_band_eV": 0.04, "below_conduction_band_eV": 1.63, "kind": "shallow acceptor"}], "formation_energy_with_fermi_level_at_valence_band_top_eV": {"0": 0.62, "-1": 0.66}, "formation_energy_with_fermi_level_in_mid_gap_eV": -0.17, "growth_for_these_energies": {"favours_the_defect": "most", "chemical_potentials_from_elements_at_0_K_eV": {"Be": -0.1, "Ga": -0.6}, "in_equilibrium_with": ["solid Be₃As₂ from our own calculations", "solid BeAs₂ (structure by analogy)", "solid GaAs from the Materials Project"]}}, "bader_charges": {"method": "Bader's partition of r²SCAN's density in our DFT code, on VASP's structures and spins, in units of e. They are usually much smaller than formal charges.", "by_the_cell's_charge": {"−1": {"guest": 1.58, "atom_that_it_replaces": 0.77, "nearest_neighbours": [{"element": "As", "count": 4, "mean_charge": -1.37, "in_the_perfect_crystal": -1.1}]}}}, "second_code": {"method": "Our DFT code repeated the stable states in r²SCAN as single points on VASP's structures and spins, with its own PAW files and its own energies of the elements. It then searched each for a lower electronic state, with the spin free and the atoms held. The structures, the band edges, any change in a larger supercell and any hydrogen-like estimate are taken from the first calculation, so those aren't checked.", "formation_energy_from_the_elements_in_mid_gap": {"VASP_eV": 0.32, "dft_eV": 0.33, "difference_as_percent": 0.9}, "search_by_charge": {"−1": "It found no state more than 0.05 eV lower."}}}, "HSE06": {"method": {"name": "HSE06 supercell at one k-point, with the atoms relaxed from where r²SCAN left them after a search in PBEsol, and corrected for its size, with r²SCAN's changes of energy in a larger supercell of 96 atoms at four k-points", "program": "Our DFT code, after the semilocal runs in VASP 6.6.1, with our own scripts for the search, the relaxations and the size correction", "known_error": "As it's run here, 22 levels of single acceptors were 0.12 eV from measured ones on average, or 29% of their mean depth. It gave no value for 2 more, which may be the harder ones. The tests of the method as it's run here weren't blind: the calculation, and our rules for which values count, were refined after results on those cases had been seen, though nothing was fitted to them."}, "values": {"host_band_gap_eV": 1.67, "stable_charges": [0, -1], "transition_levels": [{"charges": "0/-1", "rests_on": "a hydrogen-like model with r²SCAN's band mass", "above_valence_band_eV": 0.04, "below_conduction_band_eV": 1.63, "kind": "shallow acceptor"}]}}, "DD-RSH-CAM": {"method": {"name": "DD-RSH-CAM supercell at one k-point, with the atoms relaxed from where r²SCAN left them after a search in PBEsol, and corrected for its size, with r²SCAN's changes of energy in a larger supercell of 96 atoms at four k-points", "program": "Our DFT code, after the semilocal runs in VASP 6.6.1, with our own scripts for the search, the relaxations and the size correction", "known_error": "As it's run here, 20 levels of single acceptors were 0.53 eV from measured ones on average, or 122% of their mean depth, and mostly too deep. We count that as a miss. It gave no value for 4 more, which may be the harder ones. The tests of the method as it's run here weren't blind: the calculation, and our rules for which values count, were refined after results on those cases had been seen, though nothing was fitted to them."}, "values": {"host_band_gap_eV": 1.89, "stable_charges": [0, -1], "transition_levels": [{"charges": "0/-1", "rests_on": "a hydrogen-like model with r²SCAN's band mass", "above_valence_band_eV": 0.04, "below_conduction_band_eV": 1.85, "kind": "shallow acceptor"}]}}}, "agreement": "The functionals r²SCAN, HSE06 and DD-RSH-CAM agree that this defect can turn negative (an acceptor level), and that it is stable at a charge of 0 and −1. A level counts here however deep it is, and needn't dope the crystal. The one level that can be compared is (0/−1): r²SCAN, HSE06 and DD-RSH-CAM make it shallow by the same hydrogen-like model, and differ by under 1% of the gap. These results aren't independent: the hybrids start from r²SCAN's structures and spins, or from each other's, and try no other charge, and r²SCAN takes HSE06's band edges.", "formation_energy_from_the_elements_in_mid_gap": {"about": "The guest comes from its element at 0 K, and any atom that it replaces returns to its own, so no compound limits their chemical potentials. The Fermi level is in the middle of HSE06's gap, and each method has its own lowest charge there. The elements have r²SCAN's structures and magnetic orders in each method, but for weak moments and moves worth under 0.05 eV, and any change that r²SCAN found in a larger supercell is added in each. Unless it's noted otherwise, the r²SCAN and rev-vdW-DF2 values are VASP's, shifted by our DFT code's difference from it on single points in r²SCAN. The HSE06 value comes from the same code and supercells as its levels, with no dispersion forces. The rev-vdW-DF2 value comes from single points in VASP on r²SCAN's structures and spins, at each charge within 0.5 eV of the lowest in r²SCAN. HSE06's and rev-vdW-DF2's formation energies haven't been checked against measurements.", "r²SCAN": {"program": "VASP, shifted towards our DFT code", "charge": -1, "energy_eV": 0.33}, "HSE06": {"program": "our DFT code", "charge": -1, "energy_eV": 0.36, "by_charge_with_fermi_level_at_valence_band_top_eV": {"−1": 1.19}}, "rev-vdW-DF2": {"program": "VASP, shifted towards our DFT code", "charge": -1, "energy_eV": 0.07}, "agreement": {"on_the_sign": "too near zero to tell", "spread_eV": 0.29, "spread_as_percent_of_the_mean_size": 114}}, "explaining_quantities": {"about": "These are for the first supercell, and the charges that came out stable, except those whose energy is only an estimate. Each functional relaxes from the last one's structure, and stops once it's predicted to gain under 8 meV more (16 in r²SCAN, after its first step), so distances may be a few hundredths of an Å off its own minimum, or still the last one's. One k-point can split bonds that should be equal, by as much as 6% for a soft centre in a narrow gap, and so a splitting of that size doesn't show a real distortion. A guest's move off its site may be false too. Orbitals are Kohn–Sham ones at the supercell's one k-point, which misses the band edges, and count from that functional's own valence-band top with no correction for the cell's charge, so they aren't transition levels. The nearest atoms needn't all be bonded.", "host_band_edges_on_r²SCAN's_structure_with_the_mean_potentials_aligned": {"r²SCAN": {"valence_band_top_eV": 0.0, "conduction_band_bottom_eV": 1.28}, "HSE06": {"valence_band_top_eV": -0.18, "conduction_band_bottom_eV": 1.49}}, "host_static_permittivity_in_r²SCAN_principal_values": [12.6, 12.6, 12.6], "r²SCAN": {"moments_and_shares": "within VASP's atomic spheres", "nearest_atoms_of_the_replaced_atom_Å": {"As": [2.46, 2.46, 2.46, 2.46]}, "by_charge": {"-1": {"no_atom_moved_in_this_functional": true, "nearest_atoms_Å": {"As": [2.28, 2.28, 2.28, 2.28]}, "guest_off_its_site_Å": 0.01, "largest_move_of_a_host_atom_Å": 0.18, "the_cell's_moment_μB": 0, "highest_filled_orbital": {"eV": -0.53, "percent_on_the_guest": 1}, "lowest_empty_orbital": {"eV": 1.97, "percent_on_the_guest": 1}}}}, "HSE06": {"moments_and_shares": "Hirshfeld's and Voronoi's, in our DFT code", "nearest_atoms_of_the_replaced_atom_Å": {"As": [2.46, 2.46, 2.46, 2.46]}, "by_charge": {"-1": {"no_atom_moved_in_this_functional": true, "nearest_atoms_Å": {"As": [2.28, 2.28, 2.28, 2.28]}, "guest_off_its_site_Å": 0.01, "largest_move_of_a_host_atom_Å": 0.18, "the_cell's_moment_μB": 0, "highest_filled_orbital": {"eV": -0.57, "percent_on_the_guest": 2}, "lowest_empty_orbital": {"eV": 2.31, "percent_on_the_guest": 1}}}}, "DD-RSH-CAM": {"moments_and_shares": "Hirshfeld's and Voronoi's, in our DFT code", "nearest_atoms_of_the_replaced_atom_Å": {"As": [2.46, 2.46, 2.46, 2.46]}, "by_charge": {"-1": {"no_atom_moved_in_this_functional": true, "nearest_atoms_Å": {"As": [2.28, 2.28, 2.28, 2.28]}, "guest_off_its_site_Å": 0.01, "largest_move_of_a_host_atom_Å": 0.18, "the_cell's_moment_μB": 0, "highest_filled_orbital": {"eV": -0.54, "percent_on_the_guest": 2}, "lowest_empty_orbital": {"eV": 2.35, "percent_on_the_guest": 1}}}}}, "structure": {"host": {"relaxed_in": "r²SCAN", "relaxed_by": "our DFT code", "cell": {"a": 5.671}, "sites": [["Ga", "3c", 0, 0.5, 0.5], ["Al", "1a", 0, 0, 0], ["As", "4e", 0.2498, 0.2498, 0.2498]], "starting_structure": "an ordered model of a disordered alloy, made by putting other elements into a structure from the Materials Project or the Crystallography Open Database and relaxing it with the learned potential PET-OMat"}, "defect_in_r²SCAN": {"supercell_vectors_Å": [[-5.671, -5.671, 5.671], [-5.671, 5.671, 5.671], [-5.671, 0.0, -11.342]], "the_16_nearest_atoms_from_the_guest_by_charge_Å": {"-1": [["As", -1.31, 1.32, -1.32], ["As", 1.31, 1.32, 1.32], ["As", 1.3, -1.33, -1.32], ["As", -1.3, -1.33, 1.32], ["Ga", -2.78, 2.78, -0.02], ["Ga", 2.79, 2.78, 0.02], ["Ga", 2.79, 0.02, 2.79], ["Ga", -2.79, 0.02, -2.79], ["Ga", -2.79, -0.04, 2.8], ["Al", 0.01, 2.79, 2.8], ["Al", -0.02, 2.79, -2.8], ["Ga", 2.79, -0.04, -2.8], ["Ga", 2.79, -2.81, -0.04], ["Ga", -2.79, -2.81, 0.03], ["Al", 0.03, -2.81, -2.8], ["Al", -0.03, -2.81, 2.8]]}}}, "notes": {"on all the methods": ["Charges from +1 to −1 were calculated, in a supercell of 48 atoms whose images lie 9.8 Å apart. There, at one mean-value k-point, away from Γ, VASP relaxed 13 defect structures with PBEsol, and then, with r²SCAN, the best at each charge that the defect held. A relaxation stops, often at its first step in the second functional, once it is predicted to gain under 4 meV more in the first or 8 meV in the second (16 after its first step), and that gain is counted. One that runs out of steps may have up to 50 meV left. The size correction (after Kumagai and Oba) uses a static permittivity of 12.6. Of the structures in PBEsol, 4 began from random distortions, at a charge of −1. Where PBEsol left other forms near the best there, the lowest few were relaxed in r²SCAN too. That stage found no clearly lower state that is counted.", "At a charge of −1, it has 4 As at 2.28 Å, where Ga had 4 As at 2.46 Å.", "Only the nearest neighbours are listed, so longer bonds may be left out.", "Every value leaves out spin–orbit coupling, which in r²SCAN narrows the host's gap by 0.10 eV (8%).", "The host was relaxed with its symmetry kept. On a coarser k-mesh that both codes took, VASP's gap with the supercell's PAW files differs from our DFT code's in HSE06 by −0.017 eV (−1.0%), and in DD-RSH-CAM by −0.084 eV (−4.5%). The conduction-band bottom is set by our DFT code's gap, so depths below it from VASP's cells would change by as much against VASP's own.", "DD-RSH-CAM's share of exact exchange comes from the electronic permittivity in r²SCAN, and wasn't made self-consistent. Fitted to the screening in the random-phase approximation on r²SCAN's bands, its inverse range is 1.20 Å⁻¹.", "The search can still miss a lower structure. In 91 settled defects of a random sample, twelve further random starting structures at each charge that they held lowered the least energy at some Fermi level by over 0.1 eV in 11, in r²SCAN's first supercell. The median of those falls was 0.4 eV (17% of the gap), and the largest 1.9 eV. Counting unstable charges too, 27 of 424 states fell by over 0.1 eV. This record's values include no such further random structures.", "To scale any error here, 0.1 eV is 6% of this crystal's gap in HSE06. The tests and other runs of ours that the methods' notes cite mostly used earlier builds of the programs."], "on r²SCAN": ["Aligned by the mean electrostatic potential, HSE06's valence-band top lies 0.18 eV below r²SCAN's, and its conduction-band bottom 0.21 eV above r²SCAN's, whose gap is 1.28 eV with the supercell's settings. Unless it is said below, a deep level stays put while those edges move, so its depth changes by that edge's shift.", "With r²SCAN, VASP also relaxed the states that are stable or nearly so in a larger supercell, of 96 atoms whose images lie 13.9 Å apart, and corrected them likewise. That changed their energies by −0.02 eV at −1. In that cell they and the perfect crystal were last relaxed with four k-points in place of one, which by itself changed their energies by up to 0.01 eV. The results include those changes, while the structures are the first cell's. Any other charge takes the change of the nearest one that was repeated. Counting from the valence-band top, the first cell alone gave (0/−1) shallow, about 0.043 eV from the valence-band top by a hydrogen-like model.", "The level (0/−1) is shallow: no deeper state of its hole was found by a search that began in PBEsol, and a hydrogen-like model with a calculated band mass of 0.5 free-electron masses binds it by roughly 0.043 eV.", "These energies put the crystal 3 meV per atom above its competing phases of other formulas, which is within the functional's error, so it is taken as level with them, which narrows the chemical potentials' range or fixes them.", "With the Fermi level less than 1.01 eV below the conduction-band bottom its energy is below zero, so it would form until it had pushed the Fermi level back.", "The chemical potentials rest on energies at 0 K in r²SCAN, by our DFT code, of the elements, the host and any competing phases, each relaxed within its symmetry and searched for lower magnetic states in small cells. Those phases were picked from lists of known and predicted crystals by earlier calculations and learned potentials' estimates, so one may have been missed. Unmeasured cells that seem to be only the host with a little of the guest weren't counted.", "The potentials depend on a compound of which our lists have no measured structure. If it isn't really so stable, the defect would usually cost less."], "on HSE06": ["Our DFT code then relaxed the perfect cell and two of the defect's structures in HSE06, on the same lattice. The perfect cell's atoms hardly moved. The valence-band top and the gap of 1.67 eV are HSE06's by our DFT code for the crystal's own cell, whose atoms were relaxed likewise, but on a k-mesh and with its symmetry kept. That hardly changed the gap.", "At each structure's end our DFT code searched for a lower electronic state, with the net spin free. The atoms were held in that search, so it can miss a state that is lower only once they have moved. For the states that count it found none more than 0.03 eV lower.", "With r²SCAN, VASP also relaxed the states that are stable or nearly so in a larger supercell, of 96 atoms whose images lie 13.9 Å apart, and corrected them likewise. That changed their energies by −0.02 eV at −1. In that cell they and the perfect crystal were last relaxed with four k-points in place of one, which by itself changed their energies by up to 0.01 eV. HSE06 wasn't run in that cell, and its energies at those charges are given the same changes. Any other charge takes the change of the nearest one that was repeated.", "As the Fermi level rises through the gap, the defect's charge goes from 0 to −1. (0/−1) is shallow: no deeper state of its hole was found, and a hydrogen-like model with a calculated band mass of 0.5 free-electron masses binds it by roughly 0.043 eV. No positive state was found to be stable in the gap.", "Counting from the valence-band top, the study from r²SCAN's energies, in the same gap, has (0/−1) shallow, about 0.043 eV from the valence-band top by a hydrogen-like model.", "In HSE06 some of the charge is in a band at a charge of 0, so that state is left out.", "The defect's own relaxation in HSE06 gained 0.00 eV at −1.", "These further numbers aren't settled. A state at a charge of 0 isn't counted, since some of the charge is in a band. If it is counted, then by HSE06's own states, at 0 and −1, (0/−1) lies 0.35 eV inside the valence band. The energy of so spread a hole depends on the cell. At its one k-point, the perfect crystal's highest filled level lies 0.67 eV below the valence-band top, and the hole gains up to 0.12 eV by exchange with itself.", "A shallow level's depth isn't the hybrid's own, since the model takes the mass and permittivity that the study in r²SCAN used."], "on DD-RSH-CAM": ["Our DFT code then relaxed the perfect cell and two of the defect's structures in DD-RSH-CAM, on the same lattice. The perfect cell's atoms moved by up to 0.01 Å, which gained 0.01 eV, and the defect's structures were given the same moves beforehand. The valence-band top and the gap of 1.89 eV are DD-RSH-CAM's by our DFT code for the crystal's own cell, whose atoms were relaxed likewise, but on a k-mesh and with its symmetry kept. That widened the gap by 0.01 eV. DD-RSH-CAM's share of exact exchange falls from 100% at short range to 9% at long range, which is the inverse of the crystal's electronic permittivity, and is half way between at 0.4 Å.", "At each structure's end our DFT code searched for a lower electronic state, with the net spin free. The atoms were held in that search, so it can miss a state that is lower only once they have moved. For the states that count it found none more than 0.03 eV lower.", "With r²SCAN, VASP also relaxed the states that are stable or nearly so in a larger supercell, of 96 atoms whose images lie 13.9 Å apart, and corrected them likewise. That changed their energies by −0.02 eV at −1. In that cell they and the perfect crystal were last relaxed with four k-points in place of one, which by itself changed their energies by up to 0.01 eV. DD-RSH-CAM wasn't run in that cell, and its energies at those charges are given the same changes. Any other charge takes the change of the nearest one that was repeated.", "As the Fermi level rises through the gap, the defect's charge goes from 0 to −1. (0/−1) is shallow: no deeper state of its hole was found, and a hydrogen-like model with a calculated band mass of 0.5 free-electron masses binds it by roughly 0.043 eV. No positive state was found to be stable in the gap.", "Counting from the valence-band top, the study from r²SCAN's energies, in HSE06's gap of 1.7 eV, has (0/−1) shallow, about 0.043 eV from the valence-band top by a hydrogen-like model.", "In DD-RSH-CAM some of the charge is in a band at a charge of 0, so that state is left out.", "The defect's own relaxation in DD-RSH-CAM gained 0.00 eV at −1.", "These further numbers aren't settled. A state at a charge of 0 isn't counted, since some of the charge is in a band. If it is counted, then by DD-RSH-CAM's own states, at 0 and −1, (0/−1) lies 0.26 eV inside the valence band. The energy of so spread a hole depends on the cell. At its one k-point, the perfect crystal's highest filled level lies 0.65 eV below the valence-band top, and the hole gains up to 0.17 eV by exchange with itself.", "A shallow level's depth isn't the hybrid's own, since the model takes the mass and permittivity that the study in r²SCAN used."]}, "run_times": ["HSE06 single point, with a search for lower states, in our DFT code (48 atoms): 113 s on 8 vCPUs (AMD EPYC).", "HSE06 relaxation, with a search for lower states, in our DFT code, 3 runs (48 atoms): 70 to 217 s each on 8 vCPUs (AMD EPYC, Intel Xeon).", "HSE06 band edges of the host in our DFT code (8 atoms): 5 s on 16 vCPUs (AMD EPYC).", "HSE06 relaxation of the host's own cell in our DFT code (8 atoms): 14 s on 8 vCPUs (AMD EPYC).", "HSE06 band edges of the host in our DFT code (8 atoms): 12 s on 8 vCPUs (AMD EPYC).", "DD-RSH-CAM single point, with a search for lower states, in our DFT code (48 atoms): 141 s on 8 vCPUs (AMD EPYC).", "DD-RSH-CAM relaxation, with a search for lower states, in our DFT code, 3 runs (48 atoms): 105 to 704 s each on 8 vCPUs (AMD EPYC, Intel Xeon).", "DD-RSH-CAM band edges of the host in our DFT code (8 atoms): 8 s on 16 vCPUs (AMD EPYC).", "DD-RSH-CAM relaxation of the host's own cell in our DFT code (8 atoms): 29 s on 8 vCPUs (Intel Xeon).", "DD-RSH-CAM band edges of the host in our DFT code (8 atoms): 76 s on 8 vCPUs (Intel Xeon).", "HSE06 single point of a reference in our DFT code, 2 runs (2 to 4 atoms): 12 to 23 s each on 8 vCPUs (AMD EPYC).", "r²SCAN single point, with a search for lower states, in our DFT code, 2 runs (48 atoms): 27 to 34 s each on 8 vCPUs (AMD EPYC).", "r²SCAN single point of a reference in our DFT code, 2 runs (2 to 4 atoms): 4 s each on 8 vCPUs (AMD EPYC)."]}